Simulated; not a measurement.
{"formula": "Ti6Pt7Al16", "space_group": "Fm-3m", "property": "orbital make-up of the electronic states", "method": {"name": "r²SCAN, with Löwdin's projections of the states", "program": "our DFT code", "known_error": "In our tests on 61 crystals, our DFT code and VASP agreed within 0.05 eV on a centre and 1 point on a share nine times in ten, but another choice of orbitals often changes a share by 10 to 60% of itself, and typically moves a centre by 0.1 eV, or by 0.3 for an early metal's d and 0.7 for a metal's p."}, "notes": ["Our DFT code projects the states on free atoms' orbitals, made orthogonal by Löwdin's method, and our own script averages over energy, so counts and shares are approximate.", "A shell's centre is the mean energy of the middle 80% of its filled states, over all its element's atoms, and its marks are the means around their 10% and 90% points. Its count includes its share of the bonds, so a formally empty shell has one too.", "Energies are from the Fermi level, and states are counted down to −12 eV, or −17 for Ti 3d and Al 3p. A shell may have gaps between its marks, so its centre is a mean and needn't be a level. Weight in a distant band can pull a mark far out, and the centre too.", "Densities of states are of both spins, and are converged to about 5%, except beside narrow peaks and in dips. Those at the Fermi level are averaged over about 0.1 eV, so beside a steep edge they take in its tail.", "The rest of the states lies in shells that aren't named, such as most elements' outer s, or in no orbital, as between the atoms. Most metals' empty p shells aren't projected on, so their neighbours' counts and shares take in part of that weight.", "These states are calculated without spin–orbit coupling, which would split Pt 5d."], "structure": {"cell": {"a": 12.159}, "sites": [["Ti", "24e", 0.3269, 0, 0], ["Pt", "4a", 0, 0, 0], ["Pt", "24d", 0, 0.25, 0.25], ["Al", "32f", 0.1201, 0.1201, 0.1201], ["Al", "32f", 0.3389, 0.3389, 0.3389]], "relaxed_in": "r²SCAN", "starting_structure": "a calculated one from the Materials Project"}, "values": {"filled_shells": {"Ti 3d": {"electrons_per_atom": 2.9, "centre_eV": -1.51, "lower_mark_eV": -4.4, "upper_mark_eV": -0.5}, "Pt 5d": {"electrons_per_atom": 9.0, "centre_eV": -5.01, "lower_mark_eV": -6.6, "upper_mark_eV": -3.0}, "Al 3p": {"electrons_per_atom": 2.3, "centre_eV": -4.31, "lower_mark_eV": -8.6, "upper_mark_eV": -1.1}}, "states_at_the_fermi_level_per_eV_per_atom": 0.32, "mean_states_per_eV_per_atom_in_ranges_from_the_fermi_level": {"−1.5 to 0 eV": 0.48, "−0.3 to 0 eV": 0.3, "0 to 0.3 eV": 0.27, "0 to 1.5 eV": 0.6}, "shares_at_the_fermi_level_percent": {"Ti 3d": 46, "Al 3p": 33, "Pt 5d": 9, "the rest": 13}, "states_at_the_fermi_level_per_eV_per_atom_of_its_element": {"Ti 3d": 0.71, "Pt 5d": 0.11, "Al 3p": 0.19}}, "ground_state": {"method": "r²SCAN", "program": "our DFT code", "energy_above_hull_meV_per_atom": 0, "magnetic_order": "none"}, "notes_on_the_results": {"notes": ["Within 1.5 eV of the Fermi level the density of states, per eV and atom and averaged over about 0.1 eV, is highest (1.18) at +0.85 eV. It stays above half of that from +0.63 to +1.33 eV. Within 1.5 eV of the Fermi level it is lowest (0.19) at +0.35 eV."]}, "run_times": {"this_property": ["Our DFT code, r²SCAN single point with density of states (29 atoms, 5×5×5 k-mesh, 10×10×10 k-mesh for the density of states): 31 s on 16 vCPUs (AMD EPYC)."]}}